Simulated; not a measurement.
{"formula": "C18H12N6O4Zn", "space_group": "C2", "property": "spin–orbit splittings at the band edges", "method": {"name": "r²SCAN with spin–orbit coupling", "program": "dft", "known_error": "In our tests on 11 semiconductors with no atom heavier than tellurium, r²SCAN's split-off energies were typically 5% under the measured ones (in Carrier and Wei, arXiv:cond-mat/0403409), while its gaps are usually too narrow, and its spin splittings have had only one test against measurement (Sakano et al., arXiv:1205.3005)."}, "notes": ["The bands, and so the gap, were made self-consistent with spin–orbit coupling, with no atom moved.", "Coordinates of k are in the reciprocal axes of the conventional cell.", "The remaining notes are on the crystal's structure and ground state.", "The gap in r²SCAN+rVV10 is typically 20 to 30% too narrow, by our tests."], "structure": {"cell": {"a": 13.06, "b": 7.882, "c": 8.172, "beta": 94.35}, "sites": [["Zn", "2a", 0, -0.001, 0], ["C", "4c", 0.0907, 0.2446, 0.2424], ["C", "4c", 0.0887, 0.8967, 0.7168], ["C", "4c", 0.1166, 0.5906, 0.6458], ["C", "4c", 0.1183, 0.7614, 0.6012], ["C", "4c", 0.1314, 0.4655, 0.5309], ["C", "4c", 0.1404, 0.8066, 0.4428], ["C", "4c", 0.1469, 0.5144, 0.3709], ["C", "4c", 0.1545, 0.6835, 0.326], ["C", "4c", 0.1964, 0.3883, 0.1051], ["O", "4c", 0.0603, 0.8422, 0.8549], ["O", "4c", 0.0907, 0.0477, 0.6753], ["N", "4c", 0.1036, 0.1636, 0.1051], ["N", "4c", 0.148, 0.3874, 0.2479], ["N", "4c", 0.1714, 0.2539, 0.0174], ["H", "4c", 0.0385, 0.2057, 0.3318], ["H", "4c", 0.1013, 0.5569, 0.7701], ["H", "4c", 0.13, 0.3324, 0.5646], ["H", "4c", 0.1422, 0.9398, 0.4114], ["H", "4c", 0.1674, 0.7179, 0.2008], ["H", "4c", 0.2483, 0.4878, 0.0736]], "relaxed_in": "r²SCAN+rVV10", "starting_structure": "a measured one from the Crystallography Open Database"}, "values": {"r²SCAN_gap_without_the_coupling_eV": 3.63, "r²SCAN_gap_with_the_coupling_eV": 3.63, "valence_top_at": "zone-boundary point k = (1, 0, 0)", "conduction_bottom_at": "near k = (0.83, 0, −0.4)", "valence_spin_splitting_meV": 0, "valence_spin_splitting_coefficient_α_eV_Å": "under 0.05", "conduction_spin_splitting_meV": 0}, "ground_state": {"method": "r²SCAN+rVV10", "program": "dft", "energy_above_hull_meV_per_atom": 240, "magnetic_order": "none"}, "notes_on_the_results": {"notes": ["Without the coupling, neither edge is a threefold level that lies clear of the other bands, so no split-off energy is given.", "Spins at the valence edge: the band's two branches lie within 1 meV of each other. Near the zone-boundary point k = (1, 0, 0) they have no splitting that is linear in k, or one with a coefficient under 0.05 eV Å. The fit gives about 0.005, which is too small to be resolved here.", "Spins at the conduction edge: the band's two branches lie within 1 meV of each other. The edge lies 0.109 Å⁻¹ from the zone-boundary point k = (1, 0, −0.5), where time reversal makes them meet, and 1.4 meV lower than the band there. That is more than the splitting, so the edge has been moved by something else, and no linear coefficient describes it.", "The remaining notes are on the crystal's structure and ground state.", "Its volume ends 5% smaller than in the measured structure from which it began. The calculation leaves out thermal and zero-point expansion."]}, "run_times": {"this_property": ["r²SCAN single point (41 atoms, 24 k-points): 23 s on 4 vCPUs (AMD EPYC).", "r²SCAN single point (41 atoms, 90 k-points): 21 s on 16 vCPUs (AMD EPYC).", "r²SCAN single point with band energies, 2 runs (41 atoms, 24 k-points): 12 s (bands at 21 k-points) and 20 s (bands at 43 k-points) on 16 vCPUs (AMD EPYC).", "r²SCAN+SOC single point with band energies (41 atoms, 24 k-points, with a search for the band edges over many further k-points): 83 s on 16 vCPUs (AMD EPYC).", "Together these used 38 vCPU-minutes."]}}